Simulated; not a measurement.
{"formula": "NbV2Al2", "space_group": "C2/m", "property": "magnetic ground state among collinear orders", "method": {"name": "r²SCAN", "program": "dft", "known_error": "On metals of V to Ni other than oxides and halides in our tests, it told rightly whether a magnet has a net moment or is an antiferromagnet in 82 of 96, made strong magnets' net moments 14% too large on average, and gave moments to 13 of 22 that have no magnetic order. Its competing phases and elements may have used any of our builds. Put on one zero, their energies agreed within 0.13 meV per atom in nine of ten, but about one magnetic run in fifty ended in another state."}, "notes": ["The moments are spins alone, and a site's is that within a sphere whose radius is about 0.4 of its atom's shortest bond.", "Plain r²SCAN's moments in the antiferromagnetic metals that we tested were about right where the measured ones are large, but 1 to 2 μB too high where those are about 2 μB or less. Plain r²SCAN also gives moments, small or large, to many metals that have no magnetic order."], "caution": "Some of these results are doubtful; see the notes after them.", "structure": {"cell": {"a": 9.427, "b": 3.284, "c": 6.738, "beta": 133.1}, "sites": [["Nb", "2a", 0, 0, 0], ["V", "4i", 0.3917, 0, 0.6126], ["Al", "4i", 0.1826, 0, 0.7751]], "relaxed_in": "r²SCAN", "starting_structure": "a calculated one from the Alexandria database"}, "values": {"magnetic_order": "antiferromagnetic", "kind_of_order_is_decided_in_this_method": false, "net_moment_μB_per_formula_unit": 0.0, "site_moments_μB": {"V": [0.63, -0.63]}, "list_of_orders": [{"order": "the ground state's order (spins opposed in all of the V–V pairs at 2.56 Å, all at 3.27 Å, none at 3.30 Å and all at 4.08 Å)", "energy_meV_per_magnetic_atom": -1.8}, {"order": "spins opposed in all of the V–V pairs at 2.56 Å, none at 3.27 Å, none at 3.30 Å and all at 4.08 Å (0.4 μB on V)", "energy_meV_per_magnetic_atom": -0.7}, {"order": "no moments", "energy_meV_per_magnetic_atom": 0}]}, "ground_state": {"method": "r²SCAN", "program": "dft", "energy_above_hull_meV_per_atom": 129}, "notes_on_the_results": {"notes": ["By their coarse meshes of k-points, the list's energies can be several meV off.", "The magnetic order is undecided, since the lowest states are too close to rank with confidence. The values are for one of them. Spins are opposed in all of the V–V pairs at 2.57 Å and in 1/3 at 3.28 Å. The spins form alternating (100) layers, 1.5 to 2.0 Å apart. Only some starts reach its moments, and DFT often gives such a metal moments that the real one lacks, so this one's may not be real.", "This is the lowest state found from 15 collinear starts. The list's distances and energies, per V, are from rougher runs with fewer k-points, on the structure relaxed from parallel spins. With the two compared states relaxed and with the full k-points, this state lies 3.5 meV per V below the state without moments."]}}